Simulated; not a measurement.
{"formula": "WB", "space_group": "I4_1/amd", "property": "a first look at the mean thermal expansion and, from orthorhombic up, each axis's", "method": {"name": "quasi-harmonic phonons in a learned potential, starting from the crystal as relaxed in r²SCAN", "program": "the learned potential PET-OMAD", "settings": {"potential": "PET-OMAD"}, "run_in": "PET-OMAD", "by_quantity": ["bulk modulus: PET-OMAD, Reuss's bound at 300 K, on a structure that the potential relaxed and DFT didn't", "Grüneisen parameter: PET-OMAD, quasi-harmonic to first order, on a structure that the potential relaxed and DFT didn't, at 300 K", "heat capacity: PET-OMAD, quasi-harmonic to first order, at constant pressure, on a structure that the potential relaxed and DFT didn't, at 300 K", "linear thermal expansion: PET-OMAD, quasi-harmonic to first order, on a structure that the potential relaxed and DFT didn't, at 300 K; a mean over directions", "mean linear thermal expansion: PET-OMAD, quasi-harmonic to first order, on a structure that the potential relaxed and DFT didn't; a mean over directions"], "in_general": "The potential, not DFT, relaxes the crystal, whose phonons are calculated with it pulled and pushed. Grüneisen's relation gives the expansion, at the volume of 0 K. A potential's phonons can change erratically with strain. Which axis expands most is often wrong. The potential gives the forces and stresses. Our own scripts relax the crystal and take its compliance and force constants by finite differences, phonopy interpolates those, and the scripts sum over the modes.", "caveats": ["In our test PET-OMAD ranked the axes rightly for only 11 of 22 crystals. It leaves out electrons, spins, defects, melting and other changes of phase, and any anharmonicity beyond the modes' shift with strain.", "This first-order formula was chosen here over the full quasi-harmonic one because it matched measured expansions better, and this crystal may have been among those compared."]}, "caution": "Some of these results are doubtful; see the notes after them.", "values": {"mean_linear_thermal_expansion_at_300_K_by_a_learned_potential_in_10⁻⁶/K": 7.2, "mean_linear_thermal_expansion_from_300_to_1000_K_by_a_learned_potential_in_10⁻⁶/K": 8.5, "mean_Grüneisen_parameter_at_300_K_by_a_learned_potential": 2.15, "thermal_pressure_coefficient_at_300_K_by_a_learned_potential_in_MPa/K": 6.59, "Reuss_bulk_modulus_at_300_K_by_a_learned_potential_in_GPa": "298.9 (and 313.0 at 0 K without vibrations)", "heat_capacity_at_constant_pressure_at_300_K_by_a_learned_potential_in_J/(K·mol_of_atoms)": 19.4, "thermal_expansion_along_a_at_300_K_by_a_learned_potential_in_10⁻⁶/K": 8.8, "thermal_expansion_along_b_at_300_K_by_a_learned_potential_in_10⁻⁶/K": 8.8, "thermal_expansion_along_c_at_300_K_by_a_learned_potential_in_10⁻⁶/K": 4.0}, "structure": {"origin_choice": 2, "cell": {"a": 3.129, "c": 16.891}, "sites": [["W", "8e", 0, 0.25, 0.0719], ["B", "8e", 0, 0.25, 0.2188]], "relaxed_in": "r²SCAN", "starting_structure": "a measured one from the Crystallography Open Database"}, "notes_on_the_results": {"notes": ["Thermal expansion, quasi-harmonic to first order, in the learned potential PET-OMAD, which learned PBEsol. The potential itself relaxed the crystal, to 10.29 Å³ per atom, and every value here is for that structure, which DFT didn't relax. The phonons are on a dense mesh, with the crystal pulled and pushed a little. The axes are those of its cell in I4_1/amd, with a = 3.12 and c = 16.88 Å. The values along them are very unsure: the length of our pulls alone can part two equivalent directions by 10 × 10⁻⁶/K, as it did when hcp Zr was treated as orthorhombic. In our test PET-OMAD ranked the axes rightly for only 11 of 22 crystals. It leaves out electrons, spins, defects, melting and other changes of phase, and any anharmonicity beyond the modes' shift with strain.", "At 300 K the mean linear coefficient is 7.2 × 10⁻⁶/K: 8.8 across c and 4.0 along c. The mean coefficient is 3.8 at 100 K, 5.9 at 200 K, 7.9 at 400 K, 8.3 at 500 K, 8.7 at 700 K, 8.9 at 1000 K and 9.0 at 1300 K, and averages 8.5 from 300 to 1000 K. The modes and the stiffness are kept as at 0 K, so a real crystal's coefficient usually rises further when hot.", "At 300 K the coefficient is the mean Grüneisen parameter, 2.15, times the heat capacity, 3.06 J/(K cm³), over three times the bulk modulus, 304.4 GPa by Reuss's bound, all at the volume that zero-point motion gives at 0 K. The first two multiply to the thermal pressure coefficient, by which the pressure rises at fixed volume: 6.59 MPa/K.", "The lower half of the modes, at 142 cm⁻¹ on average and with 99% of their kinetic energy on W, have a Grüneisen parameter of 2.32, and add 4.9 × 10⁻⁶/K to the mean coefficient. For the upper half (557 cm⁻¹, 99% on B) those are 1.86 and 2.3.", "If the cell were held, the thermal pressure would grow by 6.99 across c and 5.73 along c, in MPa/K. The compliances that turn that into strain, at the volume of 0 K, are S₁₁ + S₁₂ = 1.94, S₁₃ = −0.83 and S₃₃ = 2.73 per TPa.", "Zero-point motion changes the static crystal's volume by +0.63%, and warming to 300 K by a further +0.40%. That takes the bulk modulus from the static crystal's 313.0 GPa to 298.9. The heat capacity at 300 K is 19.1 J/(K·mol of atoms) at constant volume, and 19.4 at constant pressure."], "on_the_method": {"caveats": ["The phonons are on a dense mesh, with the crystal pulled and pushed a little. The axes are those of its cell in I4_1/amd, with a = 3.12 and c = 16.88 Å. The values along them are very unsure: the length of our pulls alone can part two equivalent directions by 10 × 10⁻⁶/K, as it did when hcp Zr was treated as orthorhombic."]}}, "run_times": {"this_calculation": ["The learned potential PET-OMAD, relaxation (8 atoms): 10 s on 4 vCPUs (AMD EPYC).", "The learned potential PET-OMAD, relaxation, and quasi-harmonic phonons in supercells (8-atom unit cell): 1.8 min on 4 vCPUs (AMD EPYC).", "Together these used 8.0 vCPU-minutes."]}}